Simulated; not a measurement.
{"formula": "CrFe2Ir", "space_group": "I4/mmm", "property": "orbital make-up of the electronic states", "method": {"name": "r²SCAN, with Löwdin's projections of the states", "program": "our DFT code", "known_error": "In our tests on 61 crystals, our DFT code and VASP agreed within 0.05 eV on a centre and 1 point on a share nine times in ten, but another choice of orbitals often changes a share by 10 to 60% of itself, and typically moves a centre by 0.1 eV, or by 0.3 for an early metal's d and 0.7 for a metal's p."}, "notes": ["Our DFT code projects the states on free atoms' orbitals, made orthogonal by Löwdin's method, and our own script averages over energy, so counts and shares are approximate.", "A shell's centre is the mean energy of the middle 80% of its filled states, over all its element's atoms, and its marks are the means around their 10% and 90% points. Its count includes its share of the bonds, so a formally empty shell has one too.", "Energies are from the Fermi level, and states are counted down to −12 eV, or −17 for Cr 3d. A shell may have gaps between its marks, so its centre is a mean and needn't be a level. Weight in a distant band can pull a mark far out, and the centre too.", "Densities of states are of both spins, and are converged to about 5%, except beside narrow peaks and in dips. Those at the Fermi level are averaged over about 0.1 eV, so beside a steep edge they take in its tail.", "The rest of the states lies in shells that aren't named, such as most elements' outer s, or in no orbital, as between the atoms. Most metals' empty p shells aren't projected on, so their neighbours' counts and shares take in part of that weight.", "These states are calculated without spin–orbit coupling, which would split Ir 5d.", "The remaining notes are on the crystal's structure and ground state.", "r²SCAN puts the magnetic metals Cr, Fe and Co too low in energy beside many of their compounds, so one that has been made can seem unstable, most of all where that element is among its competing phases.", "r²SCAN can give a metal moments that are too large, or that the real one lacks, and can choose the wrong order."], "structure": {"cell": {"a": 3.732, "c": 7.475}, "sites": [["Cr", "2a", 0, 0, 0], ["Fe", "4d", 0, 0.5, 0.25], ["Ir", "2b", 0, 0, 0.5]], "relaxed_in": "r²SCAN", "starting_structure": "a calculated one from the Alexandria database"}, "values": {"filled_shells": {"Cr 3d": {"electrons_per_atom": 5.0, "centre_eV": -2.41, "lower_mark_eV": -4.9, "upper_mark_eV": -0.5}, "Fe 3d": {"electrons_per_atom": 6.6, "centre_eV": -3.06, "lower_mark_eV": -5.0, "upper_mark_eV": -0.7}, "Ir 5d": {"electrons_per_atom": 8.1, "centre_eV": -3.2, "lower_mark_eV": -5.2, "upper_mark_eV": -0.9}}, "states_at_the_fermi_level_per_eV_per_atom": 0.78, "mean_states_per_eV_per_atom_in_ranges_from_the_fermi_level": {"−1.5 to 0 eV": 1.14, "−0.3 to 0 eV": 0.9, "0 to 0.3 eV": 0.66, "0 to 1.5 eV": 0.81}, "shares_at_the_fermi_level_percent": {"Fe 3d": 49, "Cr 3d": 24, "Ir 5d": 15, "the rest": 12}, "states_at_the_fermi_level_per_eV_per_atom_of_its_element": {"Cr 3d": 0.74, "Fe 3d": 0.77, "Ir 5d": 0.46}}, "ground_state": {"method": "r²SCAN", "program": "our DFT code", "energy_above_hull_meV_per_atom": 71, "magnetic_order": "ferrimagnetic"}, "notes_on_the_results": {"notes": ["Within 1.5 eV of the Fermi level the density of states, per eV and atom and averaged over about 0.1 eV, is highest (1.57) at +1.30 eV. Within 1.5 eV of the Fermi level it is lowest (0.54) at +0.50 eV."]}, "run_times": {"this_property": ["Our DFT code, r²SCAN single point with density of states (4 atoms, 11×11×11 k-mesh, 20×20×20 k-mesh for the density of states, spin-polarised): 16 s on 16 vCPUs (AMD EPYC)."]}}